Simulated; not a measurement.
{"series": "one dangling bond's passivants (at H146, a dangling bond on N, backed by two Si) in a stack of Si₃N₄ on Si(001), by the passivant", "what_changes": "the passivant", "about": "These values are gathered from the members' own records, and the series may have further members that aren't given here. A pair of members is compared in the methods that have both. The methods disagree on it if two put it in opposite orders, each by more than any stated margin, and it's otherwise too close to tell if one is within that margin. Signs are counted likewise. A percentage is null where the mean size is within the margin. Agreement between methods doesn't show that they're right.", "quantities": [{"quantity": "the binding energy against the free atoms or radicals, in eV, with the Fermi level at mid-gap in Si", "methods_and_checks": ["Plane-wave PAW DFT, with waves that fade out about a cutoff of 510 eV and end at 561, the one k-point (¼, ¼, ¼) and 0.01 eV of Gaussian smearing. The meta-GGA r²SCAN and the screened hybrid HSE06 each relaxed all the atoms, at a fixed lattice. The learned potential PET-MAD proposed the forms. Each defect is in its lowest held charge, and a group such as OH is whole unless a note says otherwise. A layer's band edges are calculated apart, in the same functional on a k-mesh, and lined up by the potential at its inner atoms. They are the bulk material's, and lack a thin layer's confinement, though a monolayer's are those of the lone sheet. A crystal's have r²SCAN's shift from spin–orbit coupling, which nothing else has, and a glass's lie in the tails of its bands. Against 10 measured activation energies of H₂'s reaction with dangling bonds and of the H's loss, with zero-point terms, HSE06 was 0.35 eV off on average (16% of their size). That missed our marks, but beat predicting no change between like cases. The others' mean misses were: HISS 0.36 eV (17%), r²SCAN 0.39 eV (18%). At the Si and Ge of a channel, its barriers counted from H₂ in the gas were on average 0.33 eV too low (21%), and its energies to free an H atom 0.48 eV too high (18%). Some of the measured barriers count from H₂ dissolved in the oxide, which could move that first error by 0.1 eV (6%) either way. Those are all in Si, SiGe, SiC or SiO₂, and no other material's, passivant's or step's energy was checked. r²SCAN's anharmonic X–H stretches were on average 2.6% from 12 measured ones, some of them on free surfaces. That failed our check, as it did no better between like cases than predicting no change. Against 10 measured levels of dangling bonds at Si and SiC under SiO₂, HSE06 was 0.58 eV off on average (28% of the gap). That failed our check, as it did no better between like cases than predicting no change. On Si its +1/0 levels were on average 0.31 eV too low (28%), and its 0/−1 levels 0.13 eV too high (12%). On SiC those of a C adatom over a second-layer C, which may not be the measured centre, were 2.01 eV too high (62%). Against 46 measured levels of main-group defects in bulk crystals, placed in the middle of such stacks' channels, HSE06 gave a value for 43, and was 0.13 eV off on average (7% of the gap). That missed our marks, but beat predicting no change between like cases. Against 24 measured levels of transition metals placed likewise, HSE06 was 0.18 eV off on average (13% of the gap). That passed our check. Against 9 measured levels in insulators, which are less surely assigned, HSE06 gave a value for 7, and was 0.54 eV off on average (8% of the insulator's calculated gap), mostly too low. That missed our marks, but beat predicting no change between like cases. Against 36 measured valence offsets at insulators, HSE06 was 0.73 eV off on average (36% of their size), mostly too low. That missed our marks, but beat predicting no change between like cases. HSE06's isotropic hyperfine couplings were a median of 22% from 9 measured ones. That missed our marks, but beat predicting no change between like cases. For Si₃N₄ on Si(001), the HSE06 barrier for holes from Si into amorphous Si₃N₄, as a mean over its interfaces, is 0.43 eV (23%) under the median of 5 laboratories' measurements. For Si₃N₄ on Si(001), the HSE06 barrier for electrons from the valence edge of Si into amorphous Si₃N₄, as a mean over its interfaces, is 0.20 eV (6%) under one laboratory's measurement. At the nitride's K centre (a dangling bond on Si with three N behind it), HSE06 had the neutral's spin on that Si, as measured, at 6 of 6 sites, and the measured negative U at 2 of 6 sites (with no value at 1). The mean of its two levels was 1.22 eV too low (27% of the gap). This is no independent check. "], "members": [{"member": "F", "note": "At mid-gap HSE06 has the charge −1 when bare, and 0 with the passivant. The stack was built round an H atom at this site, so a larger passivant may have less room than one that was there as the insulator grew.", "HSE06": 1.66, "HISS": 1.74, "r²SCAN": 1.68}, {"member": "H", "note": "At mid-gap HSE06 has the charge −1 when bare, and 0 with the passivant.", "HSE06": 3.95, "HISS": 4.14, "r²SCAN": 3.82}], "agreement": {"margin": 0.05, "all methods": {"on_each_member's_sign": {"agree": 2, "disagree": 0}, "on_each_pair's_order": {"agree": 1, "disagree": 0}}, "HISS against HSE06": {"on_each_member's_sign": {"agree": 2, "disagree": 0}, "on_each_pair's_order": {"agree": 1, "disagree": 0}, "mean_difference": 0.135, "mean_absolute_difference_as_percent_of_the_mean_size": 4.8, "mean_absolute_difference_in_changes_between_members_as_percent_of_their_mean_size": 4.8}, "r²SCAN against HSE06": {"on_each_member's_sign": {"agree": 2, "disagree": 0}, "on_each_pair's_order": {"agree": 1, "disagree": 0}, "mean_difference": -0.055, "mean_absolute_difference_as_percent_of_the_mean_size": 2.7, "mean_absolute_difference_in_changes_between_members_as_percent_of_their_mean_size": 6.6}}}, {"quantity": "the energy that passivation takes up, in eV, with atoms exchanged with their elements and the Fermi level at mid-gap in Si", "methods_and_checks": ["Plane-wave PAW DFT, with waves that fade out about a cutoff of 510 eV and end at 561, the one k-point (¼, ¼, ¼) and 0.01 eV of Gaussian smearing. The meta-GGA r²SCAN and the screened hybrid HSE06 each relaxed all the atoms, at a fixed lattice. The learned potential PET-MAD proposed the forms. Each defect is in its lowest held charge, and a group such as OH is whole unless a note says otherwise. A layer's band edges are calculated apart, in the same functional on a k-mesh, and lined up by the potential at its inner atoms. They are the bulk material's, and lack a thin layer's confinement, though a monolayer's are those of the lone sheet. A crystal's have r²SCAN's shift from spin–orbit coupling, which nothing else has, and a glass's lie in the tails of its bands. Against 10 measured activation energies of H₂'s reaction with dangling bonds and of the H's loss, with zero-point terms, HSE06 was 0.35 eV off on average (16% of their size). That missed our marks, but beat predicting no change between like cases. The others' mean misses were: HISS 0.36 eV (17%), r²SCAN 0.39 eV (18%). At the Si and Ge of a channel, its barriers counted from H₂ in the gas were on average 0.33 eV too low (21%), and its energies to free an H atom 0.48 eV too high (18%). Some of the measured barriers count from H₂ dissolved in the oxide, which could move that first error by 0.1 eV (6%) either way. Those are all in Si, SiGe, SiC or SiO₂, and no other material's, passivant's or step's energy was checked. r²SCAN's anharmonic X–H stretches were on average 2.6% from 12 measured ones, some of them on free surfaces. That failed our check, as it did no better between like cases than predicting no change. Against 10 measured levels of dangling bonds at Si and SiC under SiO₂, HSE06 was 0.58 eV off on average (28% of the gap). That failed our check, as it did no better between like cases than predicting no change. On Si its +1/0 levels were on average 0.31 eV too low (28%), and its 0/−1 levels 0.13 eV too high (12%). On SiC those of a C adatom over a second-layer C, which may not be the measured centre, were 2.01 eV too high (62%). Against 46 measured levels of main-group defects in bulk crystals, placed in the middle of such stacks' channels, HSE06 gave a value for 43, and was 0.13 eV off on average (7% of the gap). That missed our marks, but beat predicting no change between like cases. Against 24 measured levels of transition metals placed likewise, HSE06 was 0.18 eV off on average (13% of the gap). That passed our check. Against 9 measured levels in insulators, which are less surely assigned, HSE06 gave a value for 7, and was 0.54 eV off on average (8% of the insulator's calculated gap), mostly too low. That missed our marks, but beat predicting no change between like cases. Against 36 measured valence offsets at insulators, HSE06 was 0.73 eV off on average (36% of their size), mostly too low. That missed our marks, but beat predicting no change between like cases. HSE06's isotropic hyperfine couplings were a median of 22% from 9 measured ones. That missed our marks, but beat predicting no change between like cases. For Si₃N₄ on Si(001), the HSE06 barrier for holes from Si into amorphous Si₃N₄, as a mean over its interfaces, is 0.43 eV (23%) under the median of 5 laboratories' measurements. For Si₃N₄ on Si(001), the HSE06 barrier for electrons from the valence edge of Si into amorphous Si₃N₄, as a mean over its interfaces, is 0.20 eV (6%) under one laboratory's measurement. At the nitride's K centre (a dangling bond on Si with three N behind it), HSE06 had the neutral's spin on that Si, as measured, at 6 of 6 sites, and the measured negative U at 2 of 6 sites (with no value at 1). The mean of its two levels was 1.22 eV too low (27% of the gap). This is no independent check. "], "members": [{"member": "F", "note": "At mid-gap HSE06 has the charge −1 when bare, and 0 with the passivant. The stack was built round an H atom at this site, so a larger passivant may have less room than one that was there as the insulator grew.", "HSE06": -0.88, "HISS": -1.09, "r²SCAN": -0.83}, {"member": "H", "note": "At mid-gap HSE06 has the charge −1 when bare, and 0 with the passivant.", "HSE06": -1.68, "HISS": -1.88, "r²SCAN": -1.48}], "agreement": {"margin": 0.05, "all methods": {"on_each_member's_sign": {"agree": 2, "disagree": 0}, "on_each_pair's_order": {"agree": 1, "disagree": 0}}, "HISS against HSE06": {"on_each_member's_sign": {"agree": 2, "disagree": 0}, "on_each_pair's_order": {"agree": 1, "disagree": 0}, "mean_difference": -0.205, "mean_absolute_difference_as_percent_of_the_mean_size": 16.0, "mean_absolute_difference_in_changes_between_members_as_percent_of_their_mean_size": 1.3}, "r²SCAN against HSE06": {"on_each_member's_sign": {"agree": 2, "disagree": 0}, "on_each_pair's_order": {"agree": 1, "disagree": 0}, "mean_difference": 0.125, "mean_absolute_difference_as_percent_of_the_mean_size": 9.8, "mean_absolute_difference_in_changes_between_members_as_percent_of_their_mean_size": 18.7}}}]}